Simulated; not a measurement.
{"formula": "HfWGa", "space_group": "Pmmn", "property": "plasma frequency and Fermi velocity", "method": {"name": "r²SCAN", "program": "The DFT code and BoltzTraP2 26.3.1", "known_error": "In our tests on 28 metals, its plasma frequencies missed the measured ones by 13% in the median and were mostly too high, most of all in the magnets Fe and FeSn, at 1.7 and 2.6 times the measured."}, "notes": ["BoltzTraP2 interpolated the bands from 336 irreducible k-points. The sums over the Fermi surface are at 300 K, without spin–orbit coupling. The plasma frequency is Drude's, unscreened. All electrons are taken to have one mean free path λ, which isn't calculated. Correlations that make electrons heavier are left out."], "structure": {"origin_choice": 2, "cell": {"a": 3.509, "b": 4.044, "c": 7.369}, "sites": [["Hf", "2a", 0.25, 0.25, 0.1415], ["W", "2b", 0.25, 0.75, 0.5098], ["Ga", "2a", 0.25, 0.25, 0.7618]], "relaxed_in": "r²SCAN", "starting_structure": "a calculated one from the Alexandria database"}, "values": {"plasma_frequency_eV": 4.49, "rms_fermi_velocity_1e5_m_per_s": 6.03, "resistivity_times_mean_free_path_1e-16_ohm_m2": 15.2, "lowest_plasma_frequency_eV": 3.43, "highest_plasma_frequency_eV": 5.35, "resistivity_times_mean_free_path_along_best_axis_1e-16_ohm_m2": 10.9, "resistivity_times_mean_free_path_along_worst_axis_1e-16_ohm_m2": 25.4}, "ground_state": {"method": "r²SCAN", "program": "dft", "energy_above_hull_meV_per_atom": 80, "magnetic_order": "none"}, "notes_on_the_results": {"notes": ["The plasma frequency is 5.35 eV along a, 4.49 along b and 3.43 along c, with a root mean square of 4.49. On their own k-mesh, these sums have 0.37 states per eV and atom at the Fermi level.", "The resistivity times λ is 10.9 × 10⁻¹⁶ Ω m² along a, 15.1 along b and 25.4 along c, with a harmonic mean of 15.2."]}, "run_times": {"this_property": ["r²SCAN single point with band energies (6 atoms, 432 k-points, bands at 132 k-points): 15 s on 4 vCPUs (AMD EPYC).", "r²SCAN single point with band energies, 2 runs (6 atoms, 432 k-points): 8 s (bands at 336 k-points) and 9 s (bands at 320 k-points) on 16 vCPUs.", "BoltzTraP2, band interpolation and Boltzmann transport, 2 runs (6 atoms, 6 bands): 6 s (132 irreducible k-points) and 6 s (336 irreducible k-points) on 4 vCPUs (Intel Xeon).", "Together these used 6.3 vCPU-minutes."]}}